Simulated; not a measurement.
{"step": "CH3N(C)CH2CH(CH3)O* + O* → CH3N(C)CH2C(CH3)O* + OH*", "face": "Ni(111)", "about": "Part of a network of reactions for the thermal atomic layer deposition of Ni on itself. The slab was cut from the crystal at rev-vdW-DF2's lattice (a = 3.497 Å), and is 6.1 Å thick, with its lowest 50% of atoms held. It's a magnet in rev-vdW-DF2, with up to 0.7 μB on an atom, and the learned potentials that proposed its structures take no spin. In rev-vdW-DF2's tests of this slab with Cl, CO and an adatom, a finer k-mesh than the energies' moved an energy of adsorption by up to 0.01 eV (0.8%), a wider cell (where the site was the same) by 0.007 eV (0.4%), and more held layers by 0.01 eV (0.6%), where the percentages are of those energies' mean size. r²SCAN+rVV10 makes the clean slab a stronger magnet than rev-vdW-DF2 does (0.81 μB an atom against 0.65), and can stand apart on it: counted from CH₄ and H₂, it puts a C atom 0.48 eV higher, against at most 0.13 on the pure metals without spin.", "method": "Plane-wave PAW DFT in our DFT code. rev-vdW-DF2 made the structures and vibrations, from starts that learned potentials proposed, and r²SCAN+rVV10, optB88-vdW and RPBE are single points on those structures. optB88-vdW is close kin to rev-vdW-DF2, so their agreement shows little, and RPBE has no dispersion, so it binds large fragments too weakly. A star marks what is adsorbed. Each fragment is alone in its cell on a clean face, where a film that grows is crowded and rough. Energies are electronic, with no zero-point energy unless they say so. The slab is Ni64, with its lowest 32 atoms held, in a cell of 0.85 nm² by 25 Å, with a dipole correction. Its k-mesh is 2×2 shifted for structures and 3×3 shifted for energies, which are extrapolated from a Gaussian smearing of 0.2 eV. Each energy had a search for lower electronic states. rev-vdW-DF2's also tested for a magnet, and the other methods have spin only where it found one. Wavenumbers are with the slab held still, so by the reduced mass the stretch of a bond to one of its atoms is too low, by up to about half where that atom is much the lighter. Reactants and products are each at their lowest found, and apart, from runs that aren't among those timed here. Atoms count as bonded within 1.22 times the sum of their covalent radii plus 0.1 Å, and hollows of different stacking aren't told apart.", "search": "The learned potential PET-MAD began 18 scans and 40 guesses with the bonds half made, and refined the lowest, which it also tried at 24 other places. Another learned potential climbed from 32 copies of the lowest tops. DFT tried 3 of the lowest paths, and a lower one may exist. Moves between sites and conformers are taken to be faster than the step. One calculator jumped between all these structures, which is the likely cause of any warning on its trajectory's energy.", "known_errors": ["Against 15 barriers of small molecules on Ru, Rh, Ir and NiAl, derived from measurements (three are those of functionals that match molecular beams, one of them RPBE), the mean absolute error was 0.41 eV (46% of the mean size) in rev-vdW-DF2, 0.50 (55%) in r²SCAN+rVV10, 0.35 (39%) in optB88-vdW and 0.16 (18%) in RPBE. On average rev-vdW-DF2 put the 7 from the gas 0.56 eV (77%) too low, the 5 splittings on the surface 0.29 eV (31%) too low and the 3 recombinations 0.28 eV (22%) too high. In rev-vdW-DF2, 29 differences between them of over 0.2 eV (0.87 on average) were 58% off, and 86% had the right sign. So rev-vdW-DF2 missed our pass mark (0.2 eV and 25%, with differences under 50% off and 85% right in sign). RPBE met it. Trends between faces are barely tested. No measured case had a halogen, a precursor or a large ligand, or was on Mo or a silicide.", "A random 162 steps were searched again on PET-MAD alone, about three times as hard and from another seed. In rev-vdW-DF2 its top was over 0.1 eV lower (about 14% of a typical barrier) in 24, and that much higher in 11. Only 10 of the lower ones were converged saddles that lead to the products, and those were at most 0.5 eV lower.", "As a test of the program alone, VASP made r²SCAN+rVV10 single points on the same structures for 1099 steps of smaller fragments without spin. Its barriers differed from our DFT code's by a mean 0.004 eV (0.6% of their mean size), and by at most 0.03."], "outcome": "The top is a saddle that was converged on DFT's forces, with a negative curvature along its mode. DFT relaxations from its two sides gave the structures before and after it. Those could stop at 0.05 eV/Å, so either may be a shelf and no true minimum.", "top_above_the_reactants_eV": {"rev-vdW-DF2": 1.63, "r²SCAN+rVV10": 1.6, "optB88-vdW": 1.67, "RPBE": 1.74, "range": "0.14 eV, 8% of their mean size (0.07 eV without RPBE)"}, "reaction_energy_eV": {"rev-vdW-DF2": 0.56, "r²SCAN+rVV10": 0.49, "optB88-vdW": 0.6, "RPBE": 0.71, "range": "0.22 eV, 37% of their mean size (0.11 eV without RPBE)", "signs": "agree"}, "rates": {"about": "By transition-state theory, at kT/h over the highest in free energy of the top and the two sides, with no tunnelling, diffusion or count of equivalent paths. Where two fragments meet, a constant is per site, and is to be multiplied by both coverages. The adsorbate's atoms vibrate harmonically on a rigid slab, with imaginary modes and those under 50 cm⁻¹ raised to that, which understates the entropy of what is loosely bound.", "°C": [200, 300, 400], "forward": {"rev-vdW-DF2_zero_point_change_to_the_top_eV": -0.18, "rev-vdW-DF2_prefactor_over_the_top_at_300_°C_per_s": "1.2e+13", "log10_rate_constant_per_s": {"rev-vdW-DF2": [-2.4, 0.4, 2.4], "r²SCAN+rVV10": [-2.1, 0.6, 2.5], "optB88-vdW": [-2.8, 0.0, 2.1], "RPBE": [-3.6, -0.6, 1.5], "range": [1.5, 1.2, 1.0], "range_without_RPBE": [0.7, 0.6, 0.4]}}, "backward": {"rev-vdW-DF2_zero_point_change_to_the_top_eV": -0.1, "rev-vdW-DF2_prefactor_over_the_top_at_300_°C_per_s": "5.6e+12", "log10_rate_constant_per_s": {"rev-vdW-DF2": [2.5, 4.3, 5.5], "r²SCAN+rVV10": [2.0, 3.8, 5.2], "optB88-vdW": [2.4, 4.2, 5.5], "RPBE": [2.8, 4.5, 5.7], "range": [0.8, 0.7, 0.5], "range_without_RPBE": [0.5, 0.5, 0.3]}}}, "in_rev-vdW-DF2": {"apart": {"CH3N(C)CH2CH(CH3)O*": "C to 3 Ni; O to 3 Ni", "O*": "O to 3 Ni", "CH3N(C)CH2C(CH3)O*": "C to 3 Ni; C to 1 Ni; O to 2 Ni", "OH*": "O to 3 Ni"}, "along_the_path": {"before": {"eV_against_the_top_on_the_structures_mesh": -1.47, "parting_C10–H11_Å": 1.11, "forming_H11–O17_Å": 2.63, "bonded": "C to 3 Ni; O to 3 Ni (×2)"}, "top": {"eV_against_the_top_on_the_structures_mesh": 0.0, "parting_C10–H11_Å": 1.64, "forming_H11–O17_Å": 1.1, "bonded": "C to 3 Ni; O to 3 Ni (×2)"}, "after": {"eV_against_the_top_on_the_structures_mesh": -1.05, "parting_C10–H11_Å": 2.79, "forming_H11–O17_Å": 0.98, "bonded": "C to 3 Ni; O to 3 Ni"}}, "at_the_top": {"bonds_to_the_slab_Å": {"C1–Ni(s)": [1.83, 1.88, 1.9], "O16–Ni(s)": [1.93, 1.98, 2.03], "O17–Ni(s)": [1.91, 1.97, 2.01]}, "own_bonds_Å": {"C1–N2": 1.34, "N2–C3": 1.46, "N2–C7": 1.47, "C7–C10": 1.52, "C10–C12": 1.5, "C10–O16": 1.36}, "bader_charge_e": -1.35, "bader_charges_e": {"C1": 0.11, "N2": -1.09, "C3": 0.33, "C7": 0.33, "C10": 0.41, "C12": 0.02, "O16": -1.07, "O17": -1.03}, "work_function_eV": {"clean": 5.33, "with_it": 3.83}, "d_band_centre_of_the_bonded_atoms_when_clean_eV": -1.46, "moment_of_the_cell_μB": {"clean": 41.45, "with_it": 39.85}, "largest_move_of_a_slab_atom_Å": 0.13, "wavenumbers_cm-1": "715i 76 100 117 140 143 191 206 212 242 278 285 380 393 401 437 461 482 548 637 651 851 890 925 983 1017 1046 1064 1085 1135 1146 1171 1239 1286 1347 1358 1392 1414 1418 1424 1425 1460 1476 2832 2867 2913 2970 2985 3007 3018 3032", "structure_Å": "C1 0.00 0.00 1.26; N2 0.14 0.21 2.58; C3 1.22 -0.45 3.32; H4 2.12 0.18 3.33; H5 1.46 -1.40 2.83; H6 0.89 -0.63 4.36; C7 -0.46 1.41 3.19; H8 -1.55 1.40 2.95; H9 -0.33 1.34 4.28; C10 0.11 2.72 2.66; H11 1.68 2.68 2.19; C12 -0.06 3.94 3.52; H13 0.42 4.81 3.06; H14 0.37 3.78 4.52; H15 -1.14 4.18 3.64; O16 -0.22 2.91 1.36; O17 2.40 2.79 1.37; Ni(s) -1.35 -0.69 0.12; Ni(s) -0.16 1.43 0.05; Ni(s) 1.15 -0.72 0.03; Ni(s) 1.15 3.67 0.07; Ni(s) -1.43 3.67 0.05; Ni(s) 2.42 1.42 0.04; Ni(s) 3.65 3.64 0.11"}}, "run_times": ["a search for a fragment's poses with the learned potential PET-MAD (80 atoms): 576 s on 16 vCPUs (Intel Xeon).", "a search for a step's saddles with the learned potential PET-MAD (81 atoms): 2,321 s on 16 vCPUs (Intel Xeon).", "rev-vdW-DF2 search for a saddle and its ends in our DFT code, with the learned potential PET-MAD choosing the steps (81 atoms): 3,075 s on 16 vCPUs (Intel Xeon).", "rev-vdW-DF2 relaxation of a slab in our DFT code (64 atoms): 78 s on 16 vCPUs (AMD EPYC).", "rev-vdW-DF2 single point on a slab in our DFT code, with a search for lower electronic states, 3 runs (64 to 81 atoms): 123 to 318 s each on 16 vCPUs (AMD EPYC).", "r²SCAN+rVV10 single point on a slab in our DFT code, with a search for lower electronic states, 2 runs (64 to 81 atoms): 699 to 859 s each on 16 vCPUs (AMD EPYC, Intel Xeon).", "optB88-vdW single point on a slab in our DFT code, with a search for lower electronic states, 2 runs (64 to 81 atoms): 463 to 1,858 s each on 16 vCPUs (Intel Xeon).", "RPBE single point on a slab in our DFT code, with a search for lower electronic states, 2 runs (64 to 81 atoms): 187 to 200 s each on 16 vCPUs (Intel Xeon).", "searches for saddles and their ends with a learned potential, and not DFT (81 atoms): 35 s on one shared H100.", "rev-vdW-DF2 force constants of an adsorbate by finite differences in our DFT code, 3 runs (81 atoms): 1,293 to 1,850 s each on 16 vCPUs (AMD EPYC, Intel Xeon)."]}